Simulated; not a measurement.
{"material": "amorphous SiO₂/largely crystalline HfO₂ with an oxide layer of 75% Lu and 25% Ba", "family": "dipole layers between amorphous silica and largely crystalline hafnia", "design": {"dopant": "Lu", "codopant": "Ba", "share": 25}, "added_cations_1e14_per_cm2": {"Ba": 1.81, "Lu": 5.44}, "method": "Learned potentials made this structure. NEP89 quenched the two films, and PET-MAD relaxed them, and then, with every mass set to 25 u, melted the middle of the stack at 5000 K, held it at 3200 K for 4.5 ps, cooled it to 1400 K in 9 ps and then to 100 K, and relaxed it. r²SCAN at 500 eV (PAW, Γ point, dipole correction) then relaxed it for up to 12 steps, towards 0.12 eV/Å. Atoms tagged 0 stayed where the potentials put them, and those tagged 2 moved as one body. The undoped stacks' and crystalline oxides' values were calculated beforehand in the DFT code, with the same PAW files. A threshold shift is the vacuum step of a blank, which is the same stack with a layer of HfO₂, less this stack's.", "check_against_measurements": "This method missed its check: for six elements, differences between mean shifts were 0.32 V off, where 0.25 was allowed and predicting no change gives 0.44. That supports a large change's direction, and not its size. The other quantities are unchecked. No measured shift was compared for Ba. No measured shift was compared for Lu.", "limits": "There is no silicon channel, gate metal or fixed charge, and the layer was put at the interface by hand. The potentials have no explicit long-range electrostatics. PET-MAD's energies favour large dipoles more than r²SCAN's do, so it probably exaggerates differences between layers. The slab's free faces can set its gap. The melt's height is fixed by an assumed volume for each oxide, which the added thickness mostly repeats.", "note": "This is one small glass. Its step scatters from glass to glass by 0.6 to 1.2 V, depending on the layer, so only the mean of many is a prediction. A state's shares are as the DFT code divides it among the atoms, and another division would give other shares.", "zero_of_the_shifts": "The blank only adds HfO₂ to HfO₂, which should shift nothing, yet its vacuum step lies 0.26 ± 0.05 V from that of the stack with no layer, for an unknown cause. So the zero of these shifts is unsure by about that much, and those from the blank were mostly more negative than the measured ones.", "threshold_shift_of_all_cells_V": {"mean": -0.548, "standard_error": 0.073, "cells": 128, "mean_from_the_stack_with_no_layer": -0.284}, "r2SCAN": {"vacuum_step_hafnia_less_silica_eV": -1.021, "slab_gap_eV": 4.391, "highest_filled_state_shares": {"O": 0.96, "Si": 0.0, "Hf": 0.04, "Lu": 0.0, "Ba": 0.0}, "lowest_empty_state_shares": {"O": 0.46, "Si": 0.01, "Hf": 0.5, "Lu": 0.02, "Ba": 0.02}, "threshold_shift_V": -0.402, "largest_force_left_eV_per_angstrom": 0.321, "dopants": {"Ba": {"effective_coordination_number": 5.08, "oxygen_bond_angstrom": 2.664, "share_of_its_oxygens_on_Si": 0.38, "share_of_its_oxygens_on_Hf": 0.62}, "Lu": {"effective_coordination_number": 4.94, "oxygen_bond_angstrom": 2.184, "share_of_its_oxygens_on_Si": 0.7, "share_of_its_oxygens_on_Hf": 0.59}}, "Si_O_Si_bridges": 37, "oxygens_on_one_Si": 22, "O_O_bonds": 0}, "structure_from_the_learned_potentials": {"cell_angstrom": [10.5, 10.5, 29.0], "elements": "O O Si O O O O O O Si Si O Si Si Si O O O Si O O O Si O O O Si Si O O Si O O O Si O Si O O Si O O O O O Si O Si O Si Si O O Si Si Si O O O O O Si O O O O Si Si O O O O Hf Hf O Hf O O Hf O Hf O O Hf Hf O Hf O Hf O O O O O O Hf O O O O O Hf O Hf O O Hf Hf O O Hf O O O O O O O O O Hf O O O O Hf O O Hf Hf Hf O O Hf O Hf Hf O O O O O Hf O O Lu Lu O O Lu O O Ba O O O Lu O Lu Ba Lu O O", "tags": "1000010001111101010001000001111010010001110111011001110010010001001010101112121211112221212222111111221111212121222121221211221211112222222211221111111111111111111", "positions_angstrom": [[5.206, 4.375, 10.071], [2.27, 1.735, 8.319], [4.449, 5.534, 6.121], [8.019, 7.15, 5.129], [8.524, 3.012, 6.353], [2.846, 5.67, 10.092], [5.318, 6.712, 5.38], [0.569, 9.319, 8.569], [6.514, 10.289, 7.619], [1.993, 2.023, 9.913], [1.654, 7.875, 11.911], [5.907, 8.445, 9.693], [7.544, 6.878, 13.974], [7.295, 0.901, 14.331], [6.81, 8.898, 8.436], [6.866, 7.928, 15.008], [5.598, 1.404, 5.756], [8.352, 9.094, 9.086], [6.651, 0.181, 6.021], [6.735, 7.722, 7.327], [9.37, 0.597, 7.772], [2.869, 2.098, 17.168], [8.494, 4.187, 7.466], [1.124, 5.967, 8.244], [9.398, 8.479, 6.82], [2.342, 7.92, 7.098], [1.857, 1.486, 6.731], [9.89, 3.536, 10.079], [2.151, 0.605, 10.715], [2.389, 3.781, 13.715], [1.783, 9.24, 16.708], [7.057, 4.287, 8.166], [4.796, 3.852, 15.224], [2.818, 5.676, 6.027], [5.484, 4.293, 8.511], [6.886, 8.857, 17.31], [4.62, 2.615, 6.254], [8.17, 0.663, 5.584], [8.886, 5.684, 7.05], [3.294, 9.995, 10.362], [7.481, 2.57, 14.353], [2.056, 6.75, 13.02], [1.88, 10.378, 6.499], [0.683, 8.752, 12.816], [9.092, 7.409, 14.064], [1.274, 5.93, 9.834], [4.791, 5.529, 7.717], [0.808, 3.571, 14.056], [4.638, 0.046, 11.083], [1.972, 9.331, 7.733], [1.638, 6.504, 6.778], [0.314, 4.814, 10.473], [8.711, 0.127, 14.424], [3.78, 4.569, 10.832], [9.27, 1.555, 6.449], [6.573, 7.714, 5.707], [0.868, 7.286, 10.606], [0.367, 1.914, 6.172], [4.869, 4.063, 5.522], [0.412, 2.26, 10.206], [4.868, 2.918, 7.855], [9.285, 6.987, 6.167], [3.149, 9.836, 8.725], [4.31, 5.391, 12.13], [9.59, 3.572, 8.494], [6.321, 9.27, 5.234], [4.995, 0.022, 12.734], [9.541, 9.507, 8.076], [6.386, 0.267, 15.545], [3.066, 2.214, 5.934], [2.948, 3.152, 10.622], [0.346, 6.641, 5.776], [3.943, 1.566, 18.764], [6.661, 3.979, 15.886], [0.02, 8.402, 19.811], [3.15, 0.664, 22.334], [8.3, 7.628, 19.065], [8.4, 9.755, 21.855], [6.56, 6.883, 18.343], [6.648, 7.35, 23.868], [1.355, 9.849, 19.743], [10.246, 0.433, 20.165], [10.205, 5.601, 20.109], [6.896, 0.608, 17.678], [10.149, 5.911, 22.345], [3.146, 4.537, 23.819], [8.403, 3.247, 23.442], [0.654, 8.953, 15.588], [4.901, 8.498, 23.439], [4.453, 6.934, 15.573], [1.401, 7.027, 22.053], [4.898, 1.782, 22.048], [4.9, 7.03, 22.05], [3.148, 9.788, 23.802], [4.028, 0.94, 13.629], [8.683, 9.56, 19.658], [4.738, 7.784, 17.91], [1.472, 5.577, 18.133], [9.792, 7.102, 16.638], [7.168, 0.39, 19.728], [10.148, 7.35, 23.868], [3.15, 5.91, 22.345], [1.817, 8.1, 17.936], [1.42, 4.414, 19.768], [0.207, 3.087, 18.872], [3.044, 0.381, 20.135], [6.649, 5.914, 22.342], [3.216, 6.521, 17.274], [10.154, 2.097, 23.862], [10.377, 2.678, 13.079], [8.4, 8.501, 23.44], [3.024, 3.157, 19.758], [8.405, 4.506, 21.862], [1.404, 1.781, 22.043], [1.395, 9.753, 21.855], [4.444, 5.118, 17.884], [6.652, 9.793, 23.811], [5.532, 2.709, 19.172], [4.905, 9.754, 21.856], [10.154, 4.539, 23.82], [10.422, 6.892, 18.491], [3.15, 2.094, 23.868], [6.349, 5.741, 20.032], [10.438, 4.975, 14.107], [4.895, 4.503, 21.863], [4.899, 3.246, 23.444], [0.978, 2.666, 15.401], [6.65, 4.54, 23.813], [4.655, 4.478, 19.75], [5.202, 8.79, 16.076], [0.532, 7.078, 14.557], [3.098, 5.716, 20.264], [8.398, 7.03, 22.051], [10.152, 0.662, 22.335], [6.65, 2.1, 23.864], [1.4, 8.497, 23.44], [6.65, 0.664, 22.337], [3.152, 7.347, 23.871], [10.149, 9.791, 23.81], [8.401, 1.781, 22.049], [3.221, 9.405, 16.05], [4.965, 0.207, 17.718], [1.402, 3.246, 23.441], [1.4, 4.502, 21.86], [7.009, 6.856, 12.465], [8.706, 8.909, 15.923], [8.649, 3.932, 13.08], [7.159, 5.371, 17.253], [7.467, 5.27, 14.443], [3.337, 2.302, 15.043], [7.333, 2.484, 17.076], [2.978, 8.581, 11.166], [8.211, 3.509, 19.505], [8.636, 3.431, 11.046], [4.986, 8.942, 13.11], [6.556, 0.583, 12.89], [3.59, 5.57, 14.153], [8.905, 10.341, 17.734], [5.329, 7.567, 11.517], [9.881, 0.281, 12.076], [0.718, 1.934, 17.29], [2.014, 6.196, 15.61], [1.332, 10.466, 17.73]]}, "structure_after_r2SCAN": {"cell_angstrom": [10.5, 10.5, 29.0], "elements": "O O Si O O O O O O Si Si O Si Si Si O O O Si O O O Si O O O Si Si O O Si O O O Si O Si O O Si O O O O O Si O Si O Si Si O O Si Si Si O O O O O Si O O O O Si Si O O O O Hf Hf O Hf O O Hf O Hf O O Hf Hf O Hf O Hf O O O O O O Hf O O O O O Hf O Hf O O Hf Hf O O Hf O O O O O O O O O Hf O O O O Hf O O Hf Hf Hf O O Hf O Hf Hf O O O O O Hf O O Lu Lu O O Lu O O Ba O O O Lu O Lu Ba Lu O O", "tags": "1000010001111101010001000001111010010001110111011001110010010001001010101112121211112221212222111111221111212121222121221211221211112222222211221111111111111111111", "positions_angstrom": [[5.192, 4.39, 10.062], [2.27, 1.735, 8.319], [4.449, 5.534, 6.121], [8.019, 7.15, 5.129], [8.524, 3.012, 6.353], [2.824, 5.649, 10.047], [5.318, 6.712, 5.38], [0.569, 9.319, 8.569], [6.514, 10.289, 7.619], [1.987, 1.99, 9.912], [1.58, 8.005, 11.89], [5.907, 8.43, 9.666], [7.537, 6.735, 13.859], [7.341, 0.774, 14.271], [6.81, 8.898, 8.436], [6.902, 7.787, 14.928], [5.598, 1.404, 5.756], [8.351, 9.103, 9.088], [6.651, 0.181, 6.021], [6.735, 7.722, 7.327], [9.37, 0.597, 7.772], [2.821, 1.733, 16.788], [8.494, 4.187, 7.466], [1.124, 5.967, 8.244], [9.398, 8.479, 6.82], [2.342, 7.92, 7.098], [1.857, 1.486, 6.731], [9.89, 3.525, 10.071], [2.182, 0.596, 10.711], [2.223, 3.69, 13.542], [1.905, 8.865, 16.517], [7.057, 4.287, 8.166], [4.682, 3.712, 14.967], [2.818, 5.676, 6.027], [5.484, 4.293, 8.511], [7.092, 8.646, 17.348], [4.62, 2.615, 6.254], [8.17, 0.663, 5.584], [8.886, 5.684, 7.05], [3.305, 9.971, 10.358], [7.389, 2.442, 14.269], [1.867, 6.873, 13.066], [1.88, 10.378, 6.499], [0.717, 9.173, 12.474], [9.104, 7.247, 13.926], [1.246, 5.939, 9.843], [4.791, 5.529, 7.717], [0.675, 3.345, 13.923], [4.683, 0.019, 11.012], [1.972, 9.331, 7.733], [1.638, 6.504, 6.778], [0.297, 4.806, 10.483], [8.798, 0.074, 14.342], [3.738, 4.544, 10.784], [9.27, 1.555, 6.449], [6.573, 7.714, 5.707], [0.841, 7.286, 10.604], [0.367, 1.914, 6.172], [4.869, 4.063, 5.522], [0.408, 2.246, 10.174], [4.868, 2.918, 7.855], [9.285, 6.987, 6.167], [3.149, 9.836, 8.725], [4.249, 5.365, 12.079], [9.59, 3.572, 8.494], [6.321, 9.27, 5.234], [5.086, -0.117, 12.628], [9.541, 9.507, 8.076], [6.522, 0.044, 15.49], [3.066, 2.214, 5.934], [2.946, 3.127, 10.594], [0.346, 6.641, 5.776], [3.746, 1.029, 18.35], [6.514, 3.858, 15.791], [0.056, 7.929, 19.6], [3.29, 0.107, 22.008], [8.416, 7.165, 18.931], [8.539, 9.198, 21.529], [6.688, 6.481, 18.258], [6.788, 6.793, 23.543], [1.474, 9.294, 19.466], [10.362, -0.074, 19.848], [10.298, 5.035, 19.823], [6.78, 0.485, 17.601], [10.289, 5.354, 22.019], [3.285, 3.98, 23.493], [8.543, 2.69, 23.116], [0.661, 8.71, 15.505], [5.041, 7.941, 23.113], [4.569, 6.582, 15.541], [1.541, 6.47, 21.727], [5.038, 1.225, 21.722], [5.04, 6.472, 21.725], [3.287, 9.23, 23.476], [4.14, 0.781, 13.546], [8.727, 9.193, 19.293], [4.86, 7.399, 17.866], [1.572, 5.186, 17.931], [9.837, 6.806, 16.495], [7.254, 0.022, 19.582], [10.288, 6.792, 23.542], [3.29, 5.353, 22.019], [1.932, 7.748, 17.786], [1.534, 3.881, 19.424], [0.334, 2.598, 18.474], [3.133, -0.146, 19.866], [6.789, 5.357, 22.016], [3.39, 6.093, 17.218], [10.293, 1.54, 23.536], [10.226, 2.578, 12.881], [8.54, 7.944, 23.114], [3.135, 2.636, 19.479], [8.544, 3.949, 21.536], [1.544, 1.224, 21.717], [1.535, 9.196, 21.529], [4.77, 4.637, 17.579], [6.792, 9.236, 23.485], [5.51, 2.009, 18.726], [5.045, 9.197, 21.53], [10.294, 3.982, 23.494], [10.464, 6.44, 18.326], [3.29, 1.537, 23.543], [6.507, 5.137, 19.783], [10.306, 4.736, 14.149], [5.035, 3.946, 21.537], [5.039, 2.689, 23.118], [0.862, 2.369, 15.198], [6.79, 3.983, 23.487], [4.812, 3.857, 19.439], [5.292, 8.501, 16.098], [0.426, 6.668, 14.685], [3.304, 5.178, 19.862], [8.538, 6.473, 21.725], [10.291, 0.105, 22.01], [6.789, 1.543, 23.539], [1.54, 7.94, 23.114], [6.789, 0.107, 22.011], [3.292, 6.79, 23.545], [10.289, 9.234, 23.484], [8.541, 1.224, 21.723], [3.312, 8.946, 15.806], [4.964, -0.293, 17.456], [1.542, 2.689, 23.115], [1.54, 3.945, 21.534], [6.994, 6.715, 12.357], [8.733, 8.83, 15.726], [8.497, 3.811, 12.974], [7.38, 5.151, 17.067], [7.373, 5.151, 14.351], [3.241, 2.156, 14.772], [7.281, 2.331, 16.885], [3.0, 8.539, 11.125], [8.422, 3.084, 19.21], [8.56, 3.396, 10.929], [5.073, 8.804, 12.959], [6.659, 0.413, 12.807], [3.506, 5.449, 14.05], [9.049, 10.301, 17.462], [5.285, 7.43, 11.406], [9.598, 0.232, 11.746], [0.42, 1.292, 16.916], [2.065, 5.931, 15.592], [1.61, 10.138, 17.552]]}, "run_times": ["melt and quench of 2 cells with the learned potential PET-MAD, 64 runs (163 atoms): 1,997 to 6,034 s each on 4 vCPUs (AMD EPYC, Intel Xeon).", "r²SCAN relaxation, 128 runs (163 atoms): 150 to 2,032 s each on 16 vCPUs (AMD EPYC, Intel Xeon).", "HSE06 single point, 4 runs (163 atoms): 460 to 1,134 s each on 16 vCPUs (AMD EPYC, Intel Xeon)."]}